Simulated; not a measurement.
{"formula": "MnSc2CrO6", "space_group": "P2_1/c", "property": "Bader charges", "method": {"name": "r²SCAN+U (U = 1.7 eV on Mn and 1 eV on Cr), with Bader's analysis of the density", "program": "our DFT code", "known_error": "In our tests on over 100 crystals, our DFT code's and VASP's mean charges of an element differed by 0.01 e in the median, and by about 0.3 e at most, in perchlorates, where our DFT code's match a calculation with all the electrons."}, "notes": ["A Bader charge is not an oxidation state: in a salt it's usually smaller, and in an alloy it also counts how the atoms share the space.", "Our own script averages the atoms' charges, and gives any maximum of the density on a bond between two like atoms of a non-metal or metalloid to those atoms.", "The remaining notes are on the crystal's structure and ground state.", "In our tests on oxides, the gap in r²SCAN with a U missed measured ones by 0.5 eV on average, and was about as often too wide as too narrow.", "r²SCAN+U can choose the wrong magnetic order, or give one to a crystal that really has none."], "values": {"mean_charges_e": {"Mn": 1.81, "Sc": 2.1, "Cr": 1.87, "O": -1.31}, "mean_basin_volumes_Å3": {"Cr": 7.5, "Mn": 7.9, "Sc": 8.5, "O": 11.8}}, "structure": {"cell": {"a": 4.953, "b": 5.276, "c": 9.461, "beta": 123.51}, "sites": [["Cr", "2a", 0, 0, 0], ["Mn", "2d", 0.5, 0, 0.5], ["Sc", "4e", 0.226, 0.068, 0.7566], ["O", "4e", 0.1123, 0.1982, 0.4147], ["O", "4e", 0.24, 0.7015, 0.4295], ["O", "4e", 0.382, 0.0728, 0.2322]], "relaxed_in": "r²SCAN+U (U = 1.7 eV on Mn and 1 eV on Cr)", "starting_structure": "a guess, made by putting other elements into a known structure and scaling its cell"}, "ground_state": {"method": "r²SCAN+U", "program": "our DFT code", "energy_above_hull_meV_per_atom": 39, "magnetic_order": "antiferromagnetic"}, "run_times": {"this_property": ["Our DFT code, r²SCAN+U single point with Bader charges (20 atoms, 192 k-points, spin-polarised): 59 s on 16 vCPUs (AMD EPYC)."]}}